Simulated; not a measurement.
{"material": "amorphous SiO₂/largely crystalline HfO₂ with an oxide layer of 75% Ti and 25% Hg", "family": "dipole layers between amorphous silica and largely crystalline hafnia", "design": {"dopant": "Ti", "codopant": "Hg", "share": 25}, "added_cations_1e14_per_cm2": {"Hg": 1.81, "Ti": 5.44}, "method": "Learned potentials made this structure. NEP89 quenched the two films, and PET-MAD relaxed them, and then, with every mass set to 25 u, melted the middle of the stack at 5000 K, held it at 3200 K for 4.5 ps, cooled it to 1400 K in 9 ps and then to 100 K, and relaxed it. r²SCAN at 500 eV (PAW, Γ point, dipole correction) then relaxed it for up to 12 steps, towards 0.12 eV/Å. Atoms tagged 0 stayed where the potentials put them, and those tagged 2 moved as one body. The undoped stacks' and crystalline oxides' values were calculated beforehand in the DFT code, with the same PAW files. A threshold shift is the vacuum step of a blank, which is the same stack with a layer of HfO₂, less this stack's.", "check_against_measurements": "This method missed its check: for six elements, differences between mean shifts were 0.32 V off, where 0.25 was allowed and predicting no change gives 0.44. That supports a large change's direction, and not its size. The other quantities are unchecked. No measured shift was compared for Hg. Measured with Ti alone, in other stacks: about +0.25 V for 1 nm of its oxide (Maeng et al., Applied Physics Letters 96, 082905, 2010).", "limits": "There is no silicon channel, gate metal or fixed charge, and the layer was put at the interface by hand. The potentials have no explicit long-range electrostatics. PET-MAD's energies favour large dipoles more than r²SCAN's do, so it probably exaggerates differences between layers. The slab's free faces can set its gap. The melt's height is fixed by an assumed volume for each oxide, which the added thickness mostly repeats.", "note": "This is one small glass. Its step scatters from glass to glass by 0.6 to 1.2 V, depending on the layer, so only the mean of many is a prediction. A state's shares are as the DFT code divides it among the atoms, and another division would give other shares.", "zero_of_the_shifts": "The blank only adds HfO₂ to HfO₂, which should shift nothing, yet its vacuum step lies 0.26 ± 0.05 V from that of the stack with no layer, for an unknown cause. So the zero of these shifts is unsure by about that much, and those from the blank were mostly more negative than the measured ones.", "threshold_shift_of_all_cells_V": {"mean": -0.39, "standard_error": 0.068, "cells": 112, "mean_from_the_stack_with_no_layer": -0.12}, "left_out_of_the_mean_because": "the gap was under 0.2 eV", "r2SCAN": {"vacuum_step_hafnia_less_silica_eV": -0.599, "slab_gap_eV": 0.024, "highest_filled_state_shares": {"Si": 0.01, "O": 0.31, "Hf": 0.0, "Ti": 0.02, "Hg": 0.66}, "lowest_empty_state_shares": {"Si": 0.0, "O": 0.95, "Hf": 0.03, "Ti": 0.02, "Hg": 0.0}, "threshold_shift_V": -0.648, "largest_force_left_eV_per_angstrom": 0.758, "dopants": {"Hg": {"effective_coordination_number": 4.74, "oxygen_bond_angstrom": 2.574, "share_of_its_oxygens_on_Si": 0.8, "share_of_its_oxygens_on_Hf": 0.0}, "Ti": {"effective_coordination_number": 3.95, "oxygen_bond_angstrom": 1.849, "share_of_its_oxygens_on_Si": 0.11, "share_of_its_oxygens_on_Hf": 0.58}}, "Si_O_Si_bridges": 47, "oxygens_on_one_Si": 2, "O_O_bonds": 0}, "structure_from_the_learned_potentials": {"cell_angstrom": [10.5, 10.5, 29.0], "elements": "Si O O O O O O Si O Si O O Si O Si Si O O O O O O O Si O Si Si Si O Si O O Si O Si O O O Si Si O O O O O O Si Si O O O O O O Si Si O O O O O Si Si O O O O Si O Si O Si Hf O O Hf O O Hf Hf Hf O O Hf O O Hf O O O O O O Hf Hf O O Hf O O O O O O O O Hf O O Hf O O Hf Hf O O Hf O O O O O O Hf O Hf O O O Hf O O O Hf Hf Hf Hf O O O O O Hf Hf Ti O Hg O Ti O O O O O Ti Ti O O O Ti O Ti Hg O O O", "tags": "1110101010101110100110010101011000111110100101100001110011010011010000012111122211122211212122121112111211122212212212112221211112122121212122221111111111111111111111", "positions_angstrom": [[7.343, 4.018, 11.97], [2.488, 10.131, 11.115], [10.357, 5.594, 14.133], [4.388, 4.452, 6.138], [2.548, 7.386, 11.534], [7.135, 4.186, 6.07], [2.833, 4.7, 10.988], [8.097, 5.47, 6.446], [6.643, 2.583, 12.167], [2.338, 1.19, 5.882], [6.421, 1.295, 9.878], [5.652, 2.505, 7.515], [5.707, 7.381, 9.682], [7.146, 6.641, 9.811], [9.98, 5.064, 12.695], [0.326, 8.301, 8.507], [8.261, 8.395, 11.796], [5.387, 7.601, 8.115], [7.51, 8.94, 7.048], [6.845, 10.438, 12.22], [4.144, 5.989, 12.947], [2.685, 3.723, 7.85], [7.8, 0.941, 7.639], [1.728, 3.516, 11.146], [9.202, 10.196, 5.493], [6.159, 1.21, 11.494], [0.176, 9.542, 5.824], [3.51, 6.094, 11.466], [9.549, 5.746, 5.745], [3.178, 1.074, 11.098], [9.73, 6.254, 11.581], [5.148, 8.707, 5.853], [6.307, 1.23, 8.287], [0.181, 9.492, 7.439], [1.834, 8.688, 10.94], [6.516, 5.278, 12.528], [9.597, 8.07, 9.535], [4.591, 6.425, 10.314], [7.351, 5.18, 9.166], [5.132, 10.328, 6.11], [8.725, 4.043, 12.754], [1.743, 5.409, 5.91], [5.978, 4.854, 8.351], [0.588, 4.104, 12.045], [0.517, 6.892, 7.717], [3.374, 1.625, 9.56], [5.661, 6.314, 13.446], [0.481, 6.482, 6.143], [0.49, 7.967, 5.357], [2.345, 2.781, 5.424], [3.814, 0.568, 5.564], [5.882, 8.733, 10.552], [1.679, 8.533, 9.339], [6.301, 3.053, 15.291], [2.765, 4.144, 6.28], [6.256, 7.944, 6.785], [7.618, 4.139, 10.352], [6.035, 7.857, 13.029], [8.501, 5.274, 8.021], [4.604, 1.001, 11.778], [6.557, 0.323, 5.447], [7.849, 10.387, 6.378], [6.737, 8.847, 11.955], [0.372, 8.671, 11.658], [1.267, 0.123, 5.252], [1.193, 2.937, 9.685], [5.297, 0.058, 7.735], [2.272, 2.344, 8.595], [1.971, 1.234, 7.465], [5.749, 4.013, 6.961], [7.004, 6.656, 6.166], [9.58, 7.802, 11.155], [9.959, 2.245, 23.312], [4.423, 4.272, 19.706], [7.076, 4.067, 20.054], [0.588, 5.754, 19.646], [9.81, 0.468, 19.786], [3.561, 3.994, 23.739], [2.119, 7.492, 22.217], [4.71, 5.742, 23.305], [2.487, 3.859, 17.795], [9.899, 7.554, 19.953], [4.574, 7.497, 19.966], [9.957, 5.744, 23.321], [5.959, 5.743, 21.72], [6.001, 0.492, 23.687], [0.215, 2.322, 19.647], [1.733, 3.945, 19.96], [8.809, 7.495, 23.748], [3.886, 2.348, 18.135], [8.813, 0.501, 23.747], [4.588, 0.659, 19.846], [8.81, 3.993, 23.742], [4.708, 9.24, 23.311], [0.467, 9.294, 19.626], [0.709, 9.238, 21.736], [9.404, 9.276, 17.934], [8.323, 4.253, 18.264], [4.765, 6.49, 17.654], [0.752, 3.996, 23.685], [7.17, 7.485, 20.134], [6.77, 8.833, 17.982], [9.753, 4.126, 19.829], [3.237, 9.241, 21.923], [1.883, 7.54, 20.145], [1.838, 0.424, 20.115], [3.136, 7.624, 18.508], [8.488, 2.246, 21.923], [0.753, 0.494, 23.686], [7.374, 7.494, 22.214], [7.42, 8.153, 15.598], [3.561, 7.492, 23.738], [9.96, 9.244, 23.323], [5.709, 5.776, 19.491], [8.487, 9.246, 21.936], [3.233, 5.743, 21.922], [8.258, 0.476, 18.347], [0.716, 2.243, 21.73], [8.248, 0.402, 16.217], [7.172, 0.273, 20.055], [0.707, 5.747, 21.734], [3.24, 2.241, 21.929], [6.002, 3.999, 23.686], [5.442, 2.54, 19.41], [3.562, 0.49, 23.742], [5.633, 9.35, 19.656], [1.734, 9.155, 18.116], [5.614, 0.388, 14.958], [7.174, 6.114, 17.938], [7.375, 0.496, 22.219], [0.933, 4.348, 16.565], [8.486, 5.746, 21.933], [6.001, 7.489, 23.682], [8.457, 7.531, 18.553], [7.372, 3.996, 22.214], [3.003, 0.539, 18.392], [4.708, 2.243, 23.318], [1.395, 2.079, 18.082], [5.962, 2.249, 21.735], [6.191, 3.892, 17.827], [0.751, 7.495, 23.695], [5.962, 9.239, 21.729], [2.123, 3.992, 22.213], [2.124, 0.492, 22.215], [10.123, 5.45, 16.006], [9.69, 5.862, 18.117], [9.583, 0.994, 10.586], [8.66, 4.459, 16.254], [5.927, 7.627, 16.543], [2.092, 5.878, 18.247], [9.661, 9.577, 14.28], [4.21, 9.345, 18.216], [3.82, 4.204, 16.272], [3.013, 0.418, 16.322], [5.539, 4.435, 16.183], [9.024, 8.956, 15.822], [3.018, 9.837, 13.7], [6.401, 1.348, 17.766], [2.305, 2.188, 11.885], [4.008, 10.058, 15.179], [4.528, 8.37, 15.771], [6.698, 1.382, 15.942], [1.093, 9.741, 14.08], [8.999, 2.326, 18.277], [9.928, 7.415, 16.15], [5.842, 6.05, 15.044]]}, "structure_after_r2SCAN": {"cell_angstrom": [10.5, 10.5, 29.0], "elements": "Si O O O O O O Si O Si O O Si O Si Si O O O O O O O Si O Si Si Si O Si O O Si O Si O O O Si Si O O O O O O Si Si O O O O O O Si Si O O O O O Si Si O O O O Si O Si O Si Hf O O Hf O O Hf Hf Hf O O Hf O O Hf O O O O O O Hf Hf O O Hf O O O O O O O O Hf O O Hf O O Hf Hf O O Hf O O O O O O Hf O Hf O O O Hf O O O Hf Hf Hf Hf O O O O O Hf Hf Ti O Hg O Ti O O O O O Ti Ti O O O Ti O Ti Hg O O O", "tags": "1110101010101110100110010101011000111110100101100001110011010011010000012111122211122211212122121112111211122212212212112221211112122121212122221111111111111111111111", "positions_angstrom": [[7.354, 4.127, 11.997], [2.444, 10.297, 11.052], [10.391, 5.798, 14.183], [4.388, 4.452, 6.138], [2.544, 7.588, 11.622], [7.135, 4.186, 6.07], [2.71, 4.92, 10.915], [8.097, 5.47, 6.446], [6.717, 2.651, 12.182], [2.338, 1.19, 5.882], [6.465, 1.352, 9.877], [5.652, 2.505, 7.515], [5.724, 7.459, 9.672], [7.131, 6.666, 9.815], [10.024, 5.207, 12.74], [0.326, 8.301, 8.507], [8.25, 8.435, 11.806], [5.387, 7.601, 8.115], [7.51, 8.94, 7.048], [6.884, 10.524, 12.211], [4.079, 6.048, 12.948], [2.685, 3.723, 7.85], [7.8, 0.941, 7.639], [1.716, 3.643, 11.12], [9.202, 10.196, 5.493], [6.193, 1.299, 11.48], [0.176, 9.542, 5.824], [3.448, 6.256, 11.465], [9.549, 5.746, 5.745], [3.21, 1.206, 11.102], [9.828, 6.377, 11.613], [5.148, 8.707, 5.853], [6.307, 1.23, 8.287], [0.181, 9.492, 7.439], [1.813, 8.839, 10.937], [6.475, 5.367, 12.521], [9.588, 8.12, 9.534], [4.568, 6.593, 10.364], [7.347, 5.208, 9.164], [5.132, 10.328, 6.11], [8.724, 4.236, 12.821], [1.743, 5.409, 5.91], [5.978, 4.854, 8.351], [0.59, 4.171, 12.11], [0.517, 6.892, 7.717], [3.419, 1.707, 9.554], [5.602, 6.443, 13.355], [0.481, 6.482, 6.143], [0.49, 7.967, 5.357], [2.345, 2.781, 5.424], [3.814, 0.568, 5.564], [5.973, 8.872, 10.424], [1.668, 8.552, 9.357], [6.285, 3.429, 15.008], [2.765, 4.144, 6.28], [6.256, 7.944, 6.785], [7.654, 4.219, 10.391], [5.9, 7.952, 12.832], [8.501, 5.274, 8.021], [4.644, 1.078, 11.773], [6.557, 0.323, 5.447], [7.849, 10.387, 6.378], [6.739, 8.942, 11.868], [0.336, 8.861, 11.638], [1.267, 0.123, 5.252], [1.192, 2.953, 9.703], [5.297, 0.058, 7.735], [2.272, 2.344, 8.595], [1.971, 1.234, 7.465], [5.749, 4.013, 6.961], [7.004, 6.656, 6.166], [9.592, 7.906, 11.152], [9.925, 2.537, 23.226], [4.412, 4.598, 19.232], [6.97, 4.28, 19.953], [0.551, 6.018, 19.59], [9.833, 0.759, 19.738], [3.527, 4.286, 23.652], [2.085, 7.784, 22.131], [4.676, 6.034, 23.219], [2.806, 4.117, 17.966], [9.859, 7.804, 19.804], [4.53, 7.823, 19.868], [9.923, 6.036, 23.234], [5.925, 6.035, 21.634], [5.967, 0.784, 23.6], [0.274, 2.59, 19.577], [1.774, 4.283, 19.897], [8.776, 7.787, 23.661], [4.024, 2.492, 18.01], [8.779, 0.793, 23.661], [4.59, 0.872, 19.811], [8.776, 4.285, 23.656], [4.674, 9.532, 23.224], [0.416, 9.55, 19.552], [0.675, 9.529, 21.649], [9.386, 9.556, 17.877], [8.343, 4.436, 18.316], [4.822, 6.894, 17.527], [0.718, 4.288, 23.599], [7.121, 7.845, 19.994], [6.792, 8.953, 17.695], [9.749, 4.372, 19.836], [3.203, 9.533, 21.837], [1.871, 7.749, 20.007], [1.811, 0.748, 20.007], [3.159, 7.95, 18.375], [8.454, 2.537, 21.837], [0.719, 0.786, 23.599], [7.34, 7.786, 22.127], [6.962, 8.823, 15.108], [3.527, 7.784, 23.651], [9.926, 9.536, 23.236], [5.702, 6.156, 19.484], [8.453, 9.538, 21.85], [3.199, 6.035, 21.836], [8.325, 0.75, 18.289], [0.682, 2.535, 21.643], [8.135, 0.756, 16.117], [7.218, 0.527, 19.982], [0.673, 6.039, 21.647], [3.206, 2.533, 21.842], [5.968, 4.291, 23.599], [5.533, 2.711, 19.322], [3.528, 0.782, 23.655], [5.712, 9.607, 19.533], [1.744, 9.434, 18.062], [5.478, 0.865, 15.101], [7.164, 6.123, 18.057], [7.341, 0.787, 22.133], [1.111, 4.935, 16.784], [8.452, 6.037, 21.846], [5.967, 7.781, 23.595], [8.44, 7.73, 18.357], [7.338, 4.288, 22.127], [3.01, 0.783, 18.346], [4.674, 2.534, 23.232], [1.53, 2.468, 18.028], [5.928, 2.541, 21.649], [6.462, 3.7, 17.546], [0.717, 7.787, 23.609], [5.928, 9.53, 21.642], [2.089, 4.284, 22.126], [2.09, 0.783, 22.128], [9.985, 5.82, 16.038], [9.709, 6.063, 18.043], [9.694, 1.345, 12.504], [8.782, 4.598, 16.199], [5.665, 8.049, 16.238], [2.018, 6.209, 18.026], [9.555, 9.621, 14.273], [4.272, 9.626, 18.068], [3.988, 4.49, 16.313], [2.804, 0.713, 16.287], [5.689, 4.715, 16.137], [8.535, 9.331, 15.71], [2.857, 10.453, 13.607], [6.363, 1.344, 17.842], [2.418, 2.386, 11.881], [3.849, 10.502, 15.103], [4.188, 8.71, 15.58], [6.599, 1.864, 16.019], [0.964, 10.086, 14.063], [9.122, 2.562, 18.164], [9.089, 7.569, 16.233], [5.846, 6.383, 14.978]]}, "run_times": ["melt and quench of 2 cells with the learned potential PET-MAD, 64 runs (166 atoms): 3,304 to 5,383 s each on 4 vCPUs (AMD EPYC, Intel Xeon).", "r²SCAN relaxation, 123 runs (166 atoms): 114 to 1,283 s each on 16 vCPUs (AMD EPYC, Intel Xeon).", "HSE06 single point, 4 runs (166 atoms): 434 to 530 s each on 16 vCPUs (AMD EPYC)."]}